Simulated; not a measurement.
{"material": "amorphous SiO₂/largely crystalline HfO₂ with an oxide layer of 75% Ta and 25% Ba", "family": "dipole layers between amorphous silica and largely crystalline hafnia", "design": {"dopant": "Ta", "codopant": "Ba", "share": 25}, "added_cations_1e14_per_cm2": {"Ba": 1.81, "Ta": 5.44}, "method": "Learned potentials made this structure. NEP89 quenched the two films, and PET-MAD relaxed them, and then, with every mass set to 25 u, melted the middle of the stack at 5000 K, held it at 3200 K for 4.5 ps, cooled it to 1400 K in 9 ps and then to 100 K, and relaxed it. r²SCAN at 500 eV (PAW, Γ point, dipole correction) then relaxed it for up to 12 steps, towards 0.12 eV/Å. Atoms tagged 0 stayed where the potentials put them, and those tagged 2 moved as one body. The undoped stacks' and crystalline oxides' values were calculated beforehand in the DFT code, with the same PAW files. A threshold shift is the vacuum step of a blank, which is the same stack with a layer of HfO₂, less this stack's.", "check_against_measurements": "This method missed its check: for six elements, differences between mean shifts were 0.32 V off, where 0.25 was allowed and predicting no change gives 0.44. That supports a large change's direction, and not its size. The other quantities are unchecked. No measured shift was compared for Ba.", "limits": "There is no silicon channel, gate metal or fixed charge, and the layer was put at the interface by hand. The potentials have no explicit long-range electrostatics. PET-MAD's energies favour large dipoles more than r²SCAN's do, so it probably exaggerates differences between layers. The slab's free faces can set its gap. The melt's height is fixed by an assumed volume for each oxide, which the added thickness mostly repeats.", "note": "This is one small glass. Its step scatters from glass to glass by 0.6 to 1.2 V, depending on the layer, so only the mean of many is a prediction. A state's shares are as the DFT code divides it among the atoms, and another division would give other shares.", "zero_of_the_shifts": "The blank only adds HfO₂ to HfO₂, which should shift nothing, yet its vacuum step lies 0.26 ± 0.05 V from that of the stack with no layer, for an unknown cause. So the zero of these shifts is unsure by about that much, and those from the blank were mostly more negative than the measured ones.", "threshold_shift_of_all_cells_V": {"mean": -0.51, "standard_error": 0.082, "cells": 127, "mean_from_the_stack_with_no_layer": -0.246}, "r2SCAN": {"vacuum_step_hafnia_less_silica_eV": -1.234, "slab_gap_eV": 3.643, "highest_filled_state_shares": {"Si": 0.04, "O": 0.93, "Hf": 0.0, "Ta": 0.0, "Ba": 0.03}, "lowest_empty_state_shares": {"Si": 0.0, "O": 0.38, "Hf": 0.59, "Ta": 0.03, "Ba": 0.0}, "threshold_shift_V": -0.858, "largest_force_left_eV_per_angstrom": 0.09, "dopants": {"Ba": {"effective_coordination_number": 5.8, "oxygen_bond_angstrom": 2.805, "share_of_its_oxygens_on_Si": 0.77, "share_of_its_oxygens_on_Hf": 0.15}, "Ta": {"effective_coordination_number": 4.69, "oxygen_bond_angstrom": 1.918, "share_of_its_oxygens_on_Si": 0.08, "share_of_its_oxygens_on_Hf": 0.71}}, "Si_O_Si_bridges": 45, "oxygens_on_one_Si": 6, "O_O_bonds": 0}, "structure_from_the_learned_potentials": {"cell_angstrom": [10.5, 10.5, 30.0], "elements": "Si O Si Si Si O O O O Si O O Si O O O O O Si O O Si O O Si Si O Si O Si O O O O Si O O Si O Si O O O Si Si O Si Si Si O Si O O O Si O O O O O O O O Si O O O O O Si O O O Hf Hf Hf Hf Hf Hf O Hf O Hf O O O O O Hf Hf O O O O Hf O O O Hf O O O O O Hf O O O O Hf Hf Hf Hf O O O O O O O O Hf O Hf O O O Hf O O O O Hf O O O O Hf O Hf O O Hf O O O O Ta O O O Ba O O Ta O Ta O O O O Ba O Ta O O Ta O Ta", "tags": "1111011000111011111000110010011000100100011110010011110001100100001101111212212111112121222112222111121212112122121122111121122111221122222212221111111111111111111111111", "positions_angstrom": [[8.651, 8.801, 12.205], [9.127, 10.304, 12.577], [5.758, 7.865, 13.01], [2.475, 7.586, 9.595], [8.864, 7.868, 6.504], [9.917, 2.262, 12.196], [1.83, 6.759, 10.815], [5.533, 2.681, 6.842], [7.373, 4.471, 6.202], [2.384, 2.802, 9.058], [4.623, 0.144, 16.466], [9.214, 4.014, 10.455], [5.145, 5.207, 11.975], [10.433, 10.126, 8.733], [5.256, 10.369, 10.608], [9.108, 1.44, 9.931], [8.565, 8.438, 10.599], [3.248, 1.67, 9.822], [7.646, 7.622, 9.507], [9.747, 3.645, 5.553], [7.304, 3.575, 8.646], [9.928, 2.061, 5.933], [6.094, 6.282, 12.761], [9.692, 7.764, 12.938], [4.35, 5.27, 8.962], [6.373, 3.944, 7.352], [3.296, 8.957, 9.898], [0.784, 9.171, 7.721], [3.167, 4.187, 8.843], [2.033, 6.035, 12.284], [1.021, 4.851, 12.617], [6.188, 0.344, 5.823], [8.029, 0.079, 7.668], [1.421, 7.861, 8.406], [10.036, 2.61, 10.6], [2.064, 2.247, 7.594], [4.922, 0.519, 8.176], [5.774, 2.288, 12.038], [10.311, 8.581, 6.584], [8.949, 4.845, 6.335], [3.718, 6.763, 9.041], [1.8, 7.292, 13.328], [5.979, 5.076, 16.709], [8.442, 4.636, 9.178], [4.767, 1.114, 9.71], [1.906, 10.106, 7.037], [2.13, 1.106, 6.461], [8.705, 1.336, 12.93], [5.07, 1.144, 6.676], [5.334, 5.141, 7.693], [4.849, 8.837, 10.419], [4.671, 8.14, 11.851], [5.65, 2.294, 10.373], [7.83, 6.018, 9.771], [7.746, 10.481, 6.063], [3.649, 1.097, 5.877], [9.071, 6.394, 5.83], [5.173, 5.166, 10.356], [5.928, 3.882, 12.466], [9.815, 1.931, 7.562], [0.899, 1.515, 5.462], [4.515, 1.756, 12.814], [9.45, 4.824, 7.892], [9.256, 0.728, 8.501], [8.181, 7.773, 7.99], [7.981, 8.925, 5.623], [3.574, 5.395, 12.402], [7.27, 1.684, 12.305], [8.751, 1.072, 5.346], [0.391, 7.578, 14.076], [6.092, 8.092, 9.631], [1.004, 2.851, 9.963], [5.446, 6.364, 21.046], [7.099, 9.172, 24.225], [7.318, 5.88, 20.432], [8.849, 6.588, 23.126], [5.346, 1.336, 23.124], [5.658, 3.445, 17.944], [5.347, 6.586, 23.127], [7.339, 10.254, 17.533], [7.092, 2.831, 20.634], [3.704, 5.014, 15.397], [7.332, 10.321, 19.586], [0.46, 8.871, 15.059], [1.846, 10.467, 24.595], [5.369, 1.41, 21.11], [0.102, 5.18, 22.647], [8.714, 4.106, 20.88], [0.098, 9.175, 24.226], [1.847, 6.586, 23.131], [0.094, 10.429, 22.642], [3.904, 2.348, 18.283], [6.763, 1.799, 19.008], [3.595, 10.424, 22.64], [0.098, 3.923, 24.228], [7.098, 2.45, 22.836], [1.845, 2.773, 24.651], [2.316, 3.892, 20.455], [0.283, 4.453, 20.577], [9.213, 9.397, 19.945], [4.052, 5.028, 18.396], [8.849, 8.024, 24.653], [1.905, 1.595, 16.463], [5.347, 10.465, 24.596], [6.003, 9.172, 15.957], [0.098, 7.705, 22.836], [0.064, 5.726, 19.064], [7.096, 0.01, 14.933], [8.845, 10.466, 24.6], [3.627, 2.222, 20.356], [8.849, 1.337, 23.126], [3.598, 9.173, 24.224], [0.05, 7.695, 20.0], [1.847, 8.026, 24.654], [5.758, 9.327, 20.173], [8.765, 5.512, 16.829], [7.099, 10.423, 22.64], [3.597, 7.699, 22.838], [8.612, 1.254, 20.88], [5.146, 8.296, 14.401], [10.38, 8.033, 17.864], [0.271, 5.819, 16.984], [0.097, 2.457, 22.833], [3.616, 5.548, 20.382], [2.316, 9.431, 17.078], [7.098, 7.699, 22.837], [8.844, 5.215, 24.598], [3.812, 9.144, 20.579], [9.028, 6.778, 21.039], [5.012, 3.754, 20.439], [5.348, 2.773, 24.65], [3.594, 5.172, 22.644], [0.159, 0.39, 20.416], [1.331, 9.153, 20.492], [7.095, 5.173, 22.642], [3.596, 2.45, 22.837], [5.345, 5.214, 24.6], [3.596, 3.921, 24.228], [8.849, 2.774, 24.653], [1.845, 1.338, 23.122], [1.861, 1.334, 21.076], [5.348, 8.024, 24.651], [7.098, 3.921, 24.226], [1.847, 5.216, 24.607], [8.748, 1.954, 14.434], [10.472, 6.319, 14.995], [3.514, 7.483, 19.712], [0.176, 2.242, 17.516], [7.562, 7.83, 15.916], [0.16, 2.689, 19.368], [7.16, 8.611, 12.753], [2.788, 3.056, 14.042], [9.842, 0.485, 16.423], [3.464, 0.171, 19.354], [3.198, 0.621, 17.465], [6.376, 2.356, 16.402], [0.472, 9.499, 16.853], [7.011, 4.4, 19.115], [0.783, 3.916, 16.841], [1.583, 6.324, 21.008], [8.904, 2.612, 17.191], [9.021, 4.737, 13.394], [0.688, 0.408, 18.445], [3.89, 6.092, 16.82], [2.123, 6.647, 16.996], [7.393, 7.123, 18.867], [7.221, 6.469, 17.115], [5.185, 7.534, 17.0], [7.842, 1.226, 16.14]]}, "structure_after_r2SCAN": {"cell_angstrom": [10.5, 10.5, 30.0], "elements": "Si O Si Si Si O O O O Si O O Si O O O O O Si O O Si O O Si Si O Si O Si O O O O Si O O Si O Si O O O Si Si O Si Si Si O Si O O O Si O O O O O O O O Si O O O O O Si O O O Hf Hf Hf Hf Hf Hf O Hf O Hf O O O O O Hf Hf O O O O Hf O O O Hf O O O O O Hf O O O O Hf Hf Hf Hf O O O O O O O O Hf O Hf O O O Hf O O O O Hf O O O O Hf O Hf O O Hf O O O O Ta O O O Ba O O Ta O Ta O O O O Ba O Ta O O Ta O Ta", "tags": "1111011000111011111000110010011000100100011110010011110001100100001101111212212111112121222112222111121212112122121122111121122111221122222212221111111111111111111111111", "positions_angstrom": [[8.703, 8.704, 12.168], [9.191, 10.207, 12.524], [5.799, 7.768, 12.975], [2.453, 7.546, 9.6], [8.864, 7.868, 6.504], [9.939, 2.204, 12.178], [1.81, 6.628, 10.753], [5.533, 2.681, 6.842], [7.373, 4.471, 6.202], [2.384, 2.802, 9.058], [4.816, -0.143, 16.403], [9.219, 3.999, 10.454], [5.166, 5.106, 11.944], [10.433, 10.126, 8.733], [5.22, 10.323, 10.604], [9.091, 1.439, 9.925], [8.607, 8.4, 10.558], [3.274, 1.692, 9.828], [7.647, 7.603, 9.498], [9.747, 3.645, 5.553], [7.304, 3.575, 8.646], [9.928, 2.061, 5.933], [6.098, 6.181, 12.741], [9.741, 7.647, 12.877], [4.35, 5.27, 8.962], [6.373, 3.944, 7.352], [3.257, 8.912, 9.956], [0.784, 9.171, 7.721], [3.167, 4.187, 8.843], [2.046, 5.883, 12.208], [1.031, 4.708, 12.543], [6.188, 0.344, 5.823], [8.029, 0.079, 7.668], [1.421, 7.861, 8.406], [10.038, 2.594, 10.594], [2.064, 2.247, 7.594], [4.922, 0.519, 8.176], [5.832, 2.207, 12.023], [10.311, 8.581, 6.584], [8.949, 4.845, 6.335], [3.718, 6.763, 9.041], [1.861, 7.149, 13.242], [6.115, 4.786, 16.612], [8.445, 4.627, 9.178], [4.775, 1.085, 9.714], [1.906, 10.106, 7.037], [2.13, 1.106, 6.461], [8.767, 1.228, 12.902], [5.07, 1.144, 6.676], [5.334, 5.141, 7.693], [4.831, 8.788, 10.422], [4.693, 8.069, 11.844], [5.724, 2.217, 10.359], [7.825, 6.002, 9.766], [7.746, 10.481, 6.063], [3.649, 1.097, 5.877], [9.071, 6.394, 5.83], [5.204, 5.128, 10.327], [5.996, 3.803, 12.411], [9.815, 1.931, 7.562], [0.899, 1.515, 5.462], [4.556, 1.684, 12.77], [9.45, 4.824, 7.892], [9.256, 0.728, 8.501], [8.181, 7.773, 7.99], [7.981, 8.925, 5.623], [3.582, 5.241, 12.324], [7.316, 1.594, 12.33], [8.751, 1.072, 5.346], [0.459, 7.439, 13.989], [6.096, 8.077, 9.629], [1.001, 2.83, 9.948], [5.649, 6.062, 20.909], [7.318, 8.864, 24.089], [7.53, 5.621, 20.293], [9.068, 6.28, 22.99], [5.565, 1.029, 22.988], [5.806, 3.18, 17.873], [5.565, 6.278, 22.991], [7.51, 9.963, 17.48], [7.319, 2.564, 20.508], [3.874, 4.808, 15.237], [7.514, 10.038, 19.523], [0.571, 8.741, 14.942], [2.064, 10.159, 24.458], [5.596, 1.116, 20.975], [0.32, 4.872, 22.511], [8.941, 3.834, 20.722], [0.317, 8.867, 24.09], [2.065, 6.279, 22.994], [0.313, 10.121, 22.506], [4.074, 2.048, 18.182], [6.973, 1.527, 18.901], [3.814, 10.116, 22.504], [0.317, 3.615, 24.092], [7.317, 2.142, 22.7], [2.064, 2.465, 24.515], [2.53, 3.586, 20.354], [0.5, 4.176, 20.444], [9.411, 9.106, 19.835], [4.175, 4.713, 18.25], [9.068, 7.716, 24.517], [2.074, 1.295, 16.343], [5.565, 10.157, 24.46], [6.214, 8.907, 15.922], [0.317, 7.397, 22.7], [0.27, 5.434, 18.907], [7.307, -0.268, 14.898], [9.064, 10.158, 24.464], [3.823, 1.904, 20.239], [9.067, 1.029, 22.989], [3.817, 8.865, 24.088], [0.246, 7.401, 19.848], [2.066, 7.719, 24.518], [5.942, 9.018, 20.065], [8.916, 5.2, 16.675], [7.318, 10.115, 22.504], [3.815, 7.391, 22.702], [8.833, 0.976, 20.763], [5.218, 8.156, 14.389], [10.546, 7.756, 17.728], [0.432, 5.528, 16.843], [0.316, 2.149, 22.697], [3.822, 5.24, 20.236], [2.491, 9.127, 16.953], [7.317, 7.392, 22.701], [9.063, 4.907, 24.461], [3.987, 8.812, 20.442], [9.262, 6.474, 20.91], [5.206, 3.448, 20.249], [5.566, 2.465, 24.514], [3.812, 4.864, 22.508], [0.367, 0.084, 20.296], [1.534, 8.845, 20.353], [7.314, 4.866, 22.506], [3.815, 2.142, 22.7], [5.564, 4.906, 24.464], [3.815, 3.614, 24.091], [9.068, 2.466, 24.517], [2.063, 1.031, 22.986], [2.064, 1.02, 20.948], [5.566, 7.716, 24.514], [7.316, 3.613, 24.089], [2.066, 4.908, 24.471], [8.861, 1.779, 14.427], [10.57, 6.174, 14.911], [3.716, 7.167, 19.542], [0.339, 1.977, 17.395], [7.719, 7.499, 15.771], [0.395, 2.424, 19.238], [7.21, 8.488, 12.7], [2.732, 2.88, 13.973], [9.998, 0.262, 16.372], [3.653, -0.146, 19.235], [3.367, 0.327, 17.355], [6.526, 2.088, 16.333], [0.65, 9.243, 16.769], [7.192, 4.153, 18.999], [0.914, 3.623, 16.595], [1.786, 6.025, 20.862], [9.055, 2.363, 17.173], [8.975, 4.666, 13.398], [0.905, 0.138, 18.331], [4.055, 5.828, 16.697], [2.277, 6.353, 16.873], [7.636, 6.856, 18.737], [7.382, 6.164, 17.006], [5.389, 7.242, 16.938], [8.007, 0.984, 16.101]]}, "run_times": ["melt and quench of 2 cells with the learned potential PET-MAD, 64 runs (169 atoms): 2,035 to 5,130 s each on 4 vCPUs (AMD EPYC, Intel Xeon).", "r²SCAN relaxation, 128 runs (169 atoms): 124 to 1,449 s each on 16 vCPUs (AMD EPYC, Intel Xeon).", "HSE06 single point, 4 runs (169 atoms): 440 to 736 s each on 16 vCPUs (AMD EPYC, Intel Xeon)."]}